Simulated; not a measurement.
{"material": "amorphous Sn₇₄In₁₅Zn₁₁ oxide", "nominal_atomic_percent": {"In": 5.33, "O": 64.48, "Sn": 26.29, "Zn": 3.91}, "how_its_cells_were_made": "The learned potential PET-MAD-S 1.6 cooled 6 melts of about 100 atoms (starting temperature 3400 to 3800 K) at 75 to 250 K/ps, with its pressure corrected to DFT's, to 45% of their starting temperature, and then to 300 K in a few ps. VASP, in r²SCAN+rVV10 without spin, then relaxed each glass's atoms and volume at 0 K. Springs kept the hot anions from pairing. So fast a quench leaves more disorder than a real glass has, and the composition may really crystallise or unmix.", "cell": "Number 4 of 6. One cell's values scatter about the glass's.", "atoms_in_the_cell": {"In": 6, "O": 65, "Sn": 26, "Zn": 4}, "structure": {"method": "A learned potential's quench, last relaxed in r²SCAN+rVV10 by our DFT code.", "cubic_cell_side_angstrom": 10.967, "positions_angstrom": {"In": [[1.28, 6.71, 7.34], [4.04, 5.13, 6.71], [5.38, 4.24, 0.39], [1.73, 3.33, 8.32], [0.72, 4.6, 4.67], [3.02, 6.34, 10.16]], "O": [[5.31, 2.37, 10.56], [10.05, 8.99, 2.01], [3.21, 8.06, 0.44], [8.01, 9.32, 0.67], [0.51, 4.55, 6.83], [10.33, 0.81, 10.78], [3.43, 8.16, 8.79], [9.52, 9.54, 9.44], [5.61, 6.6, 7.41], [0.26, 0.22, 6.73], [10.4, 7.6, 7.36], [4.73, 5.24, 9.6], [2.52, 5.32, 8.29], [1.46, 7.63, 2.73], [10.76, 2.54, 8.45], [3.07, 1.01, 4.97], [4.26, 7.18, 3.31], [8.23, 2.75, 10.74], [10.23, 9.16, 4.89], [5.83, 4.02, 2.43], [7.51, 9.34, 3.44], [1.22, 9.99, 0.68], [7.11, 5.18, 10.58], [8.36, 0.77, 8.27], [2.81, 5.25, 4.66], [4.18, 5.7, 1.26], [0.45, 4.8, 2.65], [7.78, 7.87, 5.79], [2.17, 2.81, 10.43], [1.44, 5.68, 0.27], [6.66, 6.96, 1.93], [5.34, 9.85, 1.59], [9.4, 2.52, 5.98], [3.13, 7.27, 6.39], [9.55, 6.72, 0.52], [5.8, 8.08, 10.36], [7.96, 7.54, 9.03], [6.95, 2.97, 4.9], [1.25, 10.95, 9.18], [3.53, 10.49, 7.23], [3.44, 2.99, 7.07], [10.62, 3.71, 0.2], [9.38, 6.69, 3.5], [5.38, 5.17, 5.1], [8.72, 3.76, 2.07], [5.18, 8.83, 5.38], [6.64, 0.21, 10.46], [7.74, 3.38, 7.93], [0.78, 2.03, 1.72], [9.7, 5.36, 9.09], [6.35, 9.54, 7.82], [2.13, 9.3, 4.62], [0.52, 0.27, 3.57], [8.84, 5.47, 6.11], [5.99, 0.54, 5.51], [8.47, 0.17, 5.48], [2.99, 3.49, 2.59], [5.87, 1.73, 7.74], [8.68, 1.09, 2.52], [3.48, 0.01, 10.28], [0.7, 6.68, 5.22], [0.72, 2.52, 4.58], [0.98, 7.74, 9.49], [6.12, 1.31, 2.14], [3.09, 0.92, 1.72]], "Sn": [[4.8, 0.65, 0.64], [9.67, 7.31, 5.43], [4.57, 8.64, 7.22], [4.94, 7.82, 1.41], [4.36, 5.09, 3.3], [7.51, 1.78, 6.4], [7.24, 10.62, 1.99], [1.51, 3.95, 1.16], [9.59, 4.07, 7.41], [4.35, 1.21, 6.51], [9.94, 7.44, 9.3], [8.41, 7.77, 2.18], [9.71, 2.18, 1.14], [7.26, 2.8, 3.03], [10.34, 0.96, 5.11], [2.14, 1.71, 3.37], [6.98, 9.65, 5.43], [8.99, 4.78, 10.95], [1.67, 0.93, 0.1], [7.29, 9.42, 9.62], [2.32, 9.28, 10.04], [0.5, 9.26, 3.37], [7.02, 1.97, 9.39], [6.28, 6.46, 9.28], [10.35, 0.53, 8.6], [2.6, 7.37, 4.42]], "Zn": [[1.96, 10.5, 6.08], [10.21, 9.86, 0.34], [6.94, 6.07, 5.81], [0.26, 6.52, 1.74]]}}, "density": {"method": "The volume that VASP's r²SCAN+rVV10 gave after the learned potential's quench.", "known_error": "It was 4% from the measured density (root mean square) in 45 oxide glasses and dense films.", "g_per_cm3": 6.39}, "thermal_conductivity": {"method": "Calculated by the harmonic theory of Allen and Feldman, in r²SCAN+rVV10 without spin, by our plane-wave PAW DFT code. That relaxed the cell's atoms again at its volume, to 0.003 eV/Å, and found its force constants by perturbation theory, at 500 eV and Γ. They were interpolated to 4×4×4 wavevectors, with the long-ranged forces of the Born charges. A mode's diffusivity sums its couplings to the others by the heat flux, and we gave that sum's delta function a Gaussian's standard deviation of 1.1 meV, which is four spacings of the lower half of the modes. The modes have Bose–Einstein statistics, and the structure is frozen at every temperature. Anharmonicity, the long free paths of sound waves, any electrons' heat and a film's interfaces are left out.", "known_error": "It usually reads low, and it failed its check on films. For about 55 bulk oxide glasses at room temperature, it gave a median 0.8 of the measured value, and 0.65 to 1.1 for eight in ten. About a quarter of those were measured as diffusivities, which we multiplied by our own heat capacities. For 19 oxide and nitride films the median was 0.8 too, but that range was 0.5 to 1.6, and it predicted the changes between one laboratory's films no better than assuming none. In–Zn and In–Ga–Zn oxides read 0.45 to 0.75, and no oxide of Hf or Zr could be checked. Other temperatures are nearly unchecked, and the cold values can be much lower still, as Si₃N₄'s was at 100 K.", "at_300_k_w_per_m_k": 0.75, "along_x_y_and_z_at_300_k_w_per_m_k": [0.805, 0.762, 0.683], "by_temperature_w_per_m_k": {"100 K": 0.407, "150 K": 0.541, "200 K": 0.636, "250 K": 0.703, "300 K": 0.75, "400 K": 0.808, "500 K": 0.84, "600 K": 0.859}}, "dielectric_response": {"method": "Perturbation theory in r²SCAN+rVV10 by our DFT code, on a shifted 2×2×2 mesh, with the ions' part from the harmonic modes at Γ. One soft mode can dominate that part in a cell.", "known_error": "These weren't themselves checked against measurements. In 356 oxide cells both constants were a median 2% above those of a method in VASP, whose static constant erred by about 25% against measured oxides. That one was 1.6 to 1.8 times too high for five of nine films with much La or Zr, and only 0.4 to 0.6 of the four highest measured constants, those of Nb₂O₅, SrTa₂O₆, LaLuO₃ and a bismuth borate.", "electronic_dielectric_constant": 4.28, "static_dielectric_constant": 14.6, "mean_born_charges_e": {"In": 3.29, "O": -2.07, "Sn": 4.07, "Zn": 2.19}}, "notes_on_the_results": {"remarks": ["1 of the 6 melts showed Bragg peaks at first, and ended amorphous only when cooled again, faster."]}, "run_times": ["r²SCAN+rVV10 relaxation, perturbation theory with a field and Allen–Feldman sums in our DFT code (101 atoms): 575 s on 16 vCPUs (AMD EPYC)."]}